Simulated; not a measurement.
{"formula": "Ce5N4F", "space_group": "C2/m", "property": "orbital make-up of the electronic states", "method": {"name": "r²SCAN, with Löwdin's projections of the states", "program": "our DFT code", "known_error": "In our tests on 61 crystals, our DFT code and VASP agreed within 0.05 eV on a centre and 1 point on a share nine times in ten, but another choice of orbitals often changes a share by 10 to 60% of itself, and typically moves a centre by 0.1 eV, or by 0.3 for an early metal's d and 0.7 for a metal's p."}, "notes": ["Our DFT code projects the states on free atoms' orbitals, made orthogonal by Löwdin's method, and our own script averages over energy, so counts and shares are approximate.", "A shell's centre is the mean energy of the middle 80% of its filled states, over all its element's atoms, and its marks are the means around their 10% and 90% points. Its count includes its share of the bonds, so a formally empty shell has one too.", "What a shell has below the lowest energy that is counted, as in the 2s bands of N, O and F, is left out, so its count can be short.", "Energies are from the Fermi level, and states are counted down to −12 eV. A shell may have gaps between its marks, so its centre is a mean and needn't be a level. Weight in a distant band can pull a mark far out, and the centre too.", "Densities of states are of both spins, and are converged to about 5%, except beside narrow peaks and in dips. Those at the Fermi level are averaged over about 0.1 eV, so beside a steep edge they take in its tail.", "The rest of the states lies in shells that aren't named, such as most elements' outer s, or in no orbital, as between the atoms. Most metals' empty p shells aren't projected on, so their neighbours' counts and shares take in part of that weight.", "The d shell of Ce is wide enough to take in part of the neighbours' states, so its weight in the filled states and at the Fermi level can be too high.", "These states are calculated without spin–orbit coupling, which would split Ce 4f.", "The remaining notes are on the crystal's structure and ground state.", "r²SCAN leaves the 4f electron of trivalent Ce at the Fermi level, which can make an insulator a metal. A partly filled 4f shell has several states in r²SCAN, and a calculation can end in one that is up to 0.1 eV per atom above the lowest.", "r²SCAN can give a metal moments that are too large, or that the real one lacks, and can choose the wrong order."], "values": {"filled_shells": {"Ce 5d": {"electrons_per_atom": 1.7, "centre_eV": -2.68, "lower_mark_eV": -4.7, "upper_mark_eV": -0.5}, "Ce 4f": {"electrons_per_atom": 1.1, "centre_eV": -0.8, "lower_mark_eV": -3.2, "upper_mark_eV": -0.2}, "N 2p": {"electrons_per_atom": 3.9, "centre_eV": -3.21, "lower_mark_eV": -4.1, "upper_mark_eV": -2.3}, "F 2p": {"electrons_per_atom": 5.4, "centre_eV": -8.69, "lower_mark_eV": -8.8, "upper_mark_eV": -8.6}}, "states_at_the_fermi_level_per_eV_per_atom": 0.54, "mean_states_per_eV_per_atom_in_ranges_from_the_fermi_level": {"−1.5 to 0 eV": 0.46, "−0.3 to 0 eV": 0.68, "0 to 0.3 eV": 0.8, "0 to 1.5 eV": 3.39}, "shares_at_the_fermi_level_percent": {"Ce 4f": 68, "Ce 5d": 29, "N 2p": 2, "the rest": 1}, "states_at_the_fermi_level_per_eV_per_atom_of_its_element": {"Ce 5d": 0.31, "Ce 4f": 0.73, "N 2p": 0.026, "F 2p": 0.012}}, "structure": {"cell": {"a": 11.973, "b": 3.591, "c": 8.873, "beta": 119.66}, "sites": [["Ce", "2a", 0, 0, 0], ["Ce", "4i", 0.2059, 0, 0.8094], ["Ce", "4i", 0.3954, 0, 0.6098], ["N", "4i", 0.1987, 0, 0.3042], ["N", "4i", 0.3967, 0, 0.0971], ["F", "2c", 0, 0, 0.5]], "relaxed_in": "r²SCAN", "starting_structure": "a calculated one from the Alexandria database"}, "ground_state": {"method": "r²SCAN", "program": "our DFT code", "energy_above_hull_meV_per_atom": 8, "magnetic_order": "antiferromagnetic"}, "notes_on_the_results": {"notes": ["Within 1.5 eV of the Fermi level the density of states, per eV and atom and averaged over about 0.1 eV, is highest (6.37) at +1.05 eV. Within 1.5 eV of the Fermi level it is lowest (0.058) at the lower end of that range."]}, "run_times": {"this_property": ["Our DFT code, r²SCAN single point with density of states (20 atoms, 160 k-points, 1,008-point k-mesh for the density of states, spin-polarised): 16 min on 16 vCPUs (Intel Xeon)."]}}